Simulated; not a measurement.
{"formula": "Ag6In2Al", "space_group": "C2/c", "property": "relaxed structure and formation energy", "method": {"name": "r²SCAN", "program": "dft", "known_error": "On alloys and other crystals with few anions or none in our tests, it missed measured formation enthalpies by 0.05 eV per atom and volumes by 1.5% on average. Its competing phases and elements may have used any of our builds. Put on one zero, their energies agreed within 0.13 meV per atom in nine of ten, but about one magnetic run in fifty ended in another state."}, "notes": ["A learned potential took the relaxation's first steps, and DFT finished it. No distortion of lower symmetry was looked for, except any that an order of spins or orbitals brings, so the crystal may be unstable against one.", "The hull is built from a list of measured and predicted phases of these elements, in the same method. Most of those were relaxed by a learned potential and then loosely by DFT, which in a few left the potential's cell as it was.", "In our tests the cohesive energies of 22 transition metals missed by 0.4 eV per atom on average, and a compound carries its elements' errors in proportion.", "The states at the Fermi level are averaged over about 0.1 eV.", "A label such as Ag1 counts that element's sites, in the structure's order.", "The formation energy is relative to fcc Ag, tetragonal In and fcc Al.", "Our list of phases has no other structure of this formula, so none was compared."], "structure": {"cell": {"a": 13.063, "b": 9.936, "c": 5.15, "beta": 97.37}, "sites": [["Ag", "8f", 0.0548, 0.1443, 0.0201], ["Ag", "8f", 0.1075, 0.3821, 0.3236], ["Ag", "8f", 0.2107, 0.3648, 0.8655], ["In", "8f", 0.1668, 0.1153, 0.5698], ["Al", "4e", 0, 0.619, 0.25]], "relaxed_in": "r²SCAN", "before_relaxation": {"source": "a calculated one from the Alexandria database", "space_group": "C2/c", "cell": {"a": 14.215, "b": 9.902, "c": 4.955, "beta": 100.77}, "sites": [["Ag", "8f", 0.0549, 0.1289, 0.0256], ["Ag", "8f", 0.1012, 0.3884, 0.3046], ["Ag", "8f", 0.2152, 0.3763, 0.8732], ["In", "8f", 0.1683, 0.1272, 0.5739], ["Al", "4e", 0, 0.6312, 0.25]]}}, "values": {"formation_energy_eV_per_atom": 0.005, "energy_above_hull_meV_per_atom": 66, "cohesive_energy_eV_per_atom": 2.84, "band_gap_eV": 0.0, "states_at_fermi_level_per_eV_per_atom": 0.3, "unenhanced_sommerfeld_coefficient_mJ_per_K2_per_mol_of_atoms": 0.7, "density_g_per_cm3": 9.05, "volume_Å3_per_atom": 18.42, "magnetic_order": "none", "dimensions_of_bonding": 3, "is_polar": false, "nearest_neighbours_Å": {"Ag–Al": 2.74, "Ag–In": 2.89}, "neighbours": {"Ag1": "1 Al at 2.78 Å, 7 Ag at 2.87 to 3.34 Å and 4 In at 2.89 to 3.03 Å", "Ag2": "3 Al (1 at 2.74, 1 at 2.75 and 1 at 3.10 Å), 6 Ag (5 at 2.81 to 2.94 and 1 at 3.34 Å) and 2 In at 2.93 and 3.00 Å", "Ag3": "1 Al at 2.74 Å, 6 Ag at 2.80 to 3.16 Å and 4 In at 2.92 to 3.14 Å", "In": "10 Ag at 2.89 to 3.14 Å and 2 In at 3.45 Å", "Al": "10 Ag at 2.74 to 3.10 Å"}, "shortest_distances_of_other_pairs_Å": {"Al–Al": 3.5, "In–Al": 3.62}, "lowest_mixture_of_other_formulas": [{"formula": "Ag4Al", "space_group": "P2_13", "share_of_atoms": 0.556, "formation_energy_eV_per_atom": -0.062, "structure_is_by_analogy": true}, {"formula": "AgIn2", "space_group": "Fm-3m", "share_of_atoms": 0.267, "formation_energy_eV_per_atom": -0.066, "structure_is_by_analogy": true}, {"formula": "Ag3In", "space_group": "Pmmn", "share_of_atoms": 0.178, "formation_energy_eV_per_atom": -0.054, "structure_is_by_analogy": true}], "energy_above_that_mixture_meV_per_atom": 66}, "notes_on_the_results": {"notes": ["The AgIn₂ in the mixture lies 19 meV per atom below a measured form, which is in space group I4/mcm (COD 1509415).", "No lower state came from starting with parallel spins."]}, "run_times": {"relaxation_and_ground_state": ["The learned potential PET-MAD, first guess at the structure, which DFT may not use (18 atoms): 11 s on 4 vCPUs (AMD EPYC).", "r²SCAN single point (18 atoms, 30 k-points, spin-polarised): 30 s on 4 vCPUs (Intel Xeon).", "r²SCAN single point, 4 runs (18 atoms): from 11 s (120 k-points, light settings) to 45 s (288 k-points) on 16 vCPUs (Intel Xeon), summing to 98 s.", "r²SCAN relaxation, 2 runs (18 atoms): 23 s (120 k-points, 8 steps) and 34 s (288 k-points, 9 steps) on 16 vCPUs (AMD EPYC).", "r²SCAN single point with band energies (18 atoms, 147 k-points, bands at 186 k-points): 72 s on 16 vCPUs (Intel Xeon).", "Together these used 63 vCPU-minutes."]}}